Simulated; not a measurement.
{"formula": "K2Cd(N3)4", "space_group": "C2/m", "property": "relaxed structure and formation energy", "method": {"name": "r²SCAN", "program": "dft", "known_error": "On compounds other than oxides and halides in our tests, it missed measured formation enthalpies by 0.06 eV per atom and volumes by 1.6% on average. Its competing phases and elements may have used any of our builds. Put on one zero, their energies agreed within 0.13 meV per atom in nine of ten, but about one magnetic run in fifty ended in another state."}, "notes": ["A learned potential took the relaxation's first steps, and DFT finished it. No distortion of lower symmetry was looked for, except any that an order of spins or orbitals brings, so the crystal may be unstable against one.", "The hull is built from a list of measured and predicted phases of these elements, in the same method. Most of those were relaxed by a learned potential and then loosely by DFT, which in a few left the potential's cell as it was.", "A label such as N1 counts that element's sites, in the structure's order.", "The formation energy is relative to bcc K, hcp Cd and N₂ molecules.", "The relaxed crystal is itself among the listed phases, one from the Materials Project.", "r²SCAN makes azides too stable beside N₂. In our tests without dispersion, 11 metal azides all came out below their measured formation enthalpies (Gray and Waddington, 1956, Proc. R. Soc. Lond. A 235, 106), by 0.5 to 1.1 eV for each N₃ group. So an azide can seem stable though the real one would release energy by giving off N₂.", "The gap in r²SCAN is typically 20 to 30% too narrow, by our tests."], "structure": {"cell": {"a": 14.357, "b": 3.804, "c": 8.775, "beta": 93.16}, "sites": [["K", "4i", 0.346, 0, 0.3263], ["Cd", "2a", 0, 0, 0], ["N", "4i", 0.0022, 0, 0.7345], ["N", "4i", 0.0676, 0, 0.3447], ["N", "4i", 0.1347, 0, 0.4255], ["N", "4i", 0.2541, 0, 0.851], ["N", "4i", 0.3256, 0, 0.9178], ["N", "4i", 0.3987, 0, 0.9894]], "relaxed_in": "r²SCAN", "before_relaxation": {"source": "a calculated one from the Materials Project", "space_group": "C2/m", "cell": {"a": 14.624, "b": 3.885, "c": 8.983, "beta": 94.06}, "sites": [["K", "4i", 0.3466, 0, 0.3248], ["Cd", "2a", 0, 0, 0], ["N", "4i", 0.0001, 0, 0.7389], ["N", "4i", 0.0668, 0, 0.3461], ["N", "4i", 0.1306, 0, 0.4337], ["N", "4i", 0.2583, 0, 0.8442], ["N", "4i", 0.3277, 0, 0.9169], ["N", "4i", 0.3985, 0, 0.9939]]}}, "values": {"formation_energy_eV_per_atom": 0.097, "energy_above_hull_meV_per_atom": 208, "cohesive_energy_eV_per_atom": 3.92, "band_gap_eV": 3.31, "gap_is_direct": false, "least_direct_gap_eV": 3.36, "density_g_per_cm3": 2.49, "volume_Å3_per_atom": 15.95, "magnetic_order": "none", "dimensions_of_bonding": 3, "is_polar": false, "nearest_neighbours_Å": {"N–N": 1.15, "Cd–N": 2.33, "K–N": 2.8}, "neighbours": {"K": "8 N at 2.80 to 3.20 Å [3 more N at 3.58 to 3.62 Å]", "Cd": "6 N (2 at 2.33 and 4 at 2.39 Å) [CdN₆ octahedron, angles 75 to 105°]", "N1": "1 N at 1.19 Å, 1 Cd at 2.33 Å (N–N–Cd 122°) and 2 K at 2.96 Å", "N2 and N5": "2 N at 1.15 to 1.19 Å (178 to 179° apart)", "N3": "1 N at 1.16 Å and 3 K (2 at 2.89 and 1 at 3.20 Å)", "N4": "1 N at 1.15 Å and 2 K at 2.80 Å", "N6": "1 N at 1.19 Å, 2 Cd at 2.39 Å and 1 K at 3.09 Å"}, "shortest_distances_of_other_pairs_Å": {"K–K": 3.8, "Cd–Cd": 3.8}, "lowest_mixture_of_other_formulas": [{"formula": "KN3", "space_group": "I4/mcm", "share_of_atoms": 0.513, "formation_energy_eV_per_atom": -0.191, "structure_is_from": "the Materials Project"}, {"formula": "N2", "space_group": "Pa-3", "share_of_atoms": 0.415, "formation_energy_eV_per_atom": -0.016, "structure_is_from": "the Materials Project"}, {"formula": "KCd13", "space_group": "Fm-3c", "share_of_atoms": 0.072, "formation_energy_eV_per_atom": -0.087, "structure_is_from": "the Materials Project"}], "energy_above_that_mixture_meV_per_atom": 208}, "notes_on_the_results": {"notes": ["Through its 6 N, Cd shares edges with 2 Cd. That count leaves out K.", "Another structure of this formula, one from the Materials Project in space group C2/m too but with its atoms arranged differently, lies 48 meV per atom above the crystal.", "No moments survive from a start with parallel spins.", "The band gap is indirect, from a point near k = (1, 0.32, 0) to a point near k = (0, 0.49, 0). The least direct gap lies at a point near k = (0.08, 0.53, 0). Here k is in the reciprocal axes of the conventional cell."]}, "run_times": {"relaxation_and_ground_state": ["r²SCAN single point (15 atoms, 40 k-points, spin-polarised): 17 s on 4 vCPUs (AMD EPYC).", "r²SCAN single point (15 atoms, 200 k-points): 8 s on 16 vCPUs (AMD EPYC).", "r²SCAN relaxation (15 atoms, 40 k-points, 13 steps): 32 s on 16 vCPUs (AMD EPYC).", "r²SCAN single point with band energies (15 atoms, 40 k-points, bands at 90 k-points): 6 s on 16 vCPUs (AMD EPYC).", "r²SCAN single point with band energies (15 atoms, 40 k-points, bands at 17 k-points): 11 s on 4 vCPUs (AMD EPYC).", "Together these used 14 vCPU-minutes."]}}